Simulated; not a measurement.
{"formula": "Ca2ZnBiAs", "space_group": "P2_1/m", "property": "spin–orbit splittings at the band edges", "method": {"name": "r²SCAN with spin–orbit coupling", "program": "dft", "known_error": "In our tests on 11 semiconductors with no atom heavier than tellurium, r²SCAN's split-off energies were typically 5% under the measured ones (in Carrier and Wei, arXiv:cond-mat/0403409), while its gaps are usually too narrow, and its spin splittings have had only one test against measurement (Sakano et al., arXiv:1205.3005)."}, "notes": ["The bands, and so the gap, were made self-consistent with spin–orbit coupling, with no atom moved.", "The crystal has an inversion, which with time reversal keeps every level twofold, so no band's spins are split.", "Coordinates of k are in the reciprocal axes of the conventional cell.", "The remaining notes are on the crystal's structure and ground state.", "Without spin–orbit coupling, the gap in r²SCAN+rVV10 of a compound of Pb, Bi or Po can be far wider than the real one, as it is in PbTe and Bi₂Te₃.", "With spin–orbit coupling a gap in r²SCAN+rVV10 is usually too narrow, so it needn't be nearer the real one than the gap without."], "structure": {"cell": {"a": 7.471, "b": 4.366, "c": 8.913, "beta": 105.8}, "sites": [["Ca", "2e", 0.1857, 0.25, 0.3964], ["Ca", "2e", 0.2244, 0.25, 0.9764], ["Zn", "2e", 0.511, 0.25, 0.7321], ["Bi", "2e", 0.7073, 0.25, 0.302], ["As", "2e", 0.8354, 0.25, 0.8213]], "relaxed_in": "r²SCAN+rVV10", "starting_structure": "a calculated one from the Alexandria database"}, "values": {"r²SCAN_gap_without_the_coupling_eV": 0.5, "r²SCAN_gap_with_the_coupling_eV": 0.35, "valence_top_at": "Γ", "conduction_bottom_at": "near k = (0.29, 0.5, −0.13)", "valence_spin_splitting_meV": 0, "valence_spin_splitting_coefficient_α_eV_Å": 0, "conduction_spin_splitting_meV": 0, "conduction_spin_splitting_coefficient_α_eV_Å": 0}, "ground_state": {"method": "r²SCAN+rVV10", "program": "dft", "energy_above_hull_meV_per_atom": 63, "magnetic_order": "none"}, "notes_on_the_results": {"notes": ["Without the coupling, neither edge is a threefold level that lies clear of the other bands, so no split-off energy is given."]}, "run_times": {"this_property": ["r²SCAN single point, 2 runs (10 atoms): 10 s (36 k-points) and 25 s (140 k-points) on 4 vCPUs (AMD EPYC).", "r²SCAN single point with band energies (10 atoms, 80 k-points, bands at 119 k-points): 14 s on 16 vCPUs (AMD EPYC).", "r²SCAN single point with band energies, 3 runs (10 atoms, 80 k-points, bands at 15 k-points): 19 to 21 s each on 4 vCPUs (AMD EPYC), summing to 60 s.", "r²SCAN+SOC single point with band energies (10 atoms, 48 k-points, with a search for the band edges over many further k-points): 14 s on 16 vCPUs (AMD EPYC).", "Together these used 14 vCPU-minutes."]}}